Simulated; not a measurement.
{"formula": "La4Ge3S12", "space_group": "R3c", "property": "surface energy and band edges", "of": {"face": "(1 0 -1 1)", "terminations": ["S, with La at 0.80 Å beneath it as cut", "S, with S at 0.11 Å and GeS at 0.50 Å beneath it as cut"]}, "method": {"name": "r²SCAN on a slab", "program": "dft"}, "notes": ["The cut isn't flat, but goes round some atoms.", "The slab's two sides differ, so its energy and stress are their means, and any pair of numbers is in the order of the terminations.", "The slab is bare and stoichiometric. A learned potential (PET-OMat) chose its cut.", "The remaining notes are on the crystal's structure and ground state.", "The gap in r²SCAN is typically 20 to 30% too narrow, by our tests."], "caution": "Some of these results are doubtful; see the notes after them.", "structure": {"cell": {"a": 19.599, "c": 8.142}, "sites": [["La", "6a", 0, 0, 0], ["La", "18b", 0.0032, 0.2311, 0.2056], ["Ge", "18b", 0.1462, 0.4667, 0.3222], ["S", "18b", 0.0633, 0.3946, 0.5182], ["S", "18b", 0.0857, 0.2011, 0.501], ["S", "18b", 0.1242, 0.0606, 0.7506], ["S", "18b", 0.1539, 0.3794, 0.1645]], "relaxed_in": "r²SCAN", "starting_structure": "a calculated one from the Materials Project", "slab": {"atoms": 114, "thickness_A": 22.0, "surface_cell": {"a": 11.64, "b": 11.64, "gamma": 114.7}}}, "values": {"mean_surface_energy_J_per_m2": null, "ionisation_energy_eV": null, "electron_affinity_eV": null}, "ground_state": {"method": "r²SCAN", "program": "dft", "energy_above_hull_meV_per_atom": 0, "magnetic_order": "none"}, "notes_on_the_results": {"notes": ["As cut, the slab has an electric field inside, from a polar cut or from charge that passes between its sides, and it wasn't relaxed. Another termination of this face needn't have one. Such a field tilts a slab's levels, and makes its energy depend on its thickness. So its figures are unreliable, and none is given as a value.", "The cut breaks 8.9 La–S (2.93 to 3.59 Å) and 2.4 Ge–S (2.20 to 2.21 Å) bonds per nm², besides 1.6 La–S (3.79 Å) contacts, for the two new faces together."], "on_the_method": {"known_error": "None applies, since it gives no value."}}, "run_times": {"this_property": ["The learned potential PET-OMat, first guess at the structure, which DFT may not use (38 atoms): 9 s on 4 vCPUs (AMD EPYC).", "The learned potential PET-OMat, screening and relaxations of candidate slabs, 6 runs: from 87 s (at most 128 atoms, 1 face) to 8.2 min (at most 128 atoms, 11 faces) on 16 vCPUs (AMD EPYC), summing to 22 min.", "r²SCAN relaxation in a fixed cell, 7 runs (cell with vacuum): from 40 s (76 atoms, 4 k-points, 5 steps) to 2.1 min (114 atoms, 4 k-points, 8 steps) on 16 vCPUs (AMD EPYC), summing to 9.5 min.", "r²SCAN single point, 30 runs: from 22 s (76 atoms, 4 k-points, cell with vacuum) to 8.1 min (114 atoms, 25 k-points, cell with vacuum) on 16 vCPUs (AMD EPYC), summing to 71 min.", "r²SCAN single point, 3 runs (38 atoms): from 44 s (16 k-points) to 58 s (18 k-points) on 4 vCPUs (AMD EPYC), summing to 2.6 min.", "r²SCAN single point (190 atoms, 15 k-points, cell with vacuum): 4.0 min on 32 vCPUs (AMD EPYC).", "r²SCAN single point with band energies, 4 runs: from 13 s (38 atoms, 3×3×3 k-mesh, bands at 1 k-point) to 5.1 min (114 atoms, 6 k-points, bands at 17 k-points, cell with vacuum) on 16 vCPUs (AMD EPYC), summing to 13 min.", "HSE06 single point with band energies (38 atoms, 3×3×3 k-mesh, bands at 2 k-points): 1.7 min on 32 vCPUs (AMD EPYC).", "HSE06 single point, 2 runs (76 atoms, cell with vacuum): 2.5 min (2 k-points) and 3.3 min (4 k-points) on 16 vCPUs (AMD EPYC).", "Together these used 36 vCPU-hours.", "These runs were for 10 cuts of its faces together."]}}